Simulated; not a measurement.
{"formula": "BaRh2Ga2", "space_group": "Fddd", "property": "phonon-limited electrical resistivity", "method": {"name": "An attempt at harmonic phonons and their coupling to the electrons by linear response in r²SCAN, without spin–orbit coupling, and then at the Boltzmann equation, whose result our own script scales to the converged plasma energy", "program": "dft"}, "notes": ["The DFT code relaxed the crystal again in r²SCAN, where its volume is the same. Linear response gave its harmonic phonons and their coupling to the electrons, on a mesh that stands for a supercell 11 Å wide. The electrons' smearing of 0.4 eV, with which the phonons were calculated, can hide a weak charge-density wave. For the sums over the Fermi surface, the phonons and their coupling were interpolated onto a much denser mesh."], "caution": "Some of these results are doubtful; see the notes after them.", "values": {"resistivity_300K_microohm_cm": null}, "structure": {"origin_choice": 2, "cell": {"a": 6.045, "b": 10.695, "c": 13.329}, "sites": [["Ba", "8a", 0.125, 0.125, 0.125], ["Rh", "16g", 0.125, 0.125, 0.5051], ["Ga", "16f", 0.125, 0.449, 0.125]], "relaxed_in": "r²SCAN", "starting_structure": "a calculated one, made by putting other elements into a structure from the Materials Project or the Crystallography Open Database and relaxing it with the learned potential PET-OMat"}, "ground_state": {"method": "r²SCAN", "program": "dft", "energy_above_hull_meV_per_atom": 0, "magnetic_order": "none"}, "notes_on_the_results": {"notes": ["No value is given. It is a semimetal or a poor metal, with a plasma energy of 0.7 eV in r²SCAN, whose few carriers depend too much on the functional and the mesh.", "The run's numbers follow all the same. They may be far off.", "By the Boltzmann equation, phonons give a perfect crystal 71.9 μΩ cm at 300 K, as the inverse of its mean conductivity. It is 119 along a, 60.7 along b and 59.4 along c.", "Carriers, in r²SCAN: a plasma energy of 0.69 eV, 0.03 states per eV per atom at the Fermi level, and a root mean square speed of 0.34 × 10⁶ m/s. The plasma energy is a root mean square over directions. It is 0.450 along a, 0.776 along b and 0.778 along c. The density of states is averaged over much less than 0.1 eV, and a mean over that range differs from it.", "Scattering: λ = 0.03, and λ_tr = 0.03 with each collision counted by how much it turns the current. Half of λ_tr comes from phonons under 13.0 meV. The lifetime, by Drude's formula, is 145 fs.", "In μΩ cm, the resistivity is 1207 λ_tr over the square of the plasma energy in eV, times 0.97 for how fully 300 K excites the phonons, and times 1.07 for the rest: the current favours the states that scatter least, and the bands change within kT of the Fermi level. With only the temperature and the phonons' excitation changed, as in Ziman's formula, it rises by 0.352% per K at 300 K, and falls to 13.4 μΩ cm at 77 K, where that formula errs high. Half of the resistivity at 77 K comes from phonons under 11.6 meV.", "The mean free path, weighted by the current, is 46.6 nm. A square wire 8 nm wide along b, the best of three directions at right angles, would have 345 μΩ cm, if its walls scatter every electron diffusely. Wires in other directions may differ: in our two tests on cubic metals, they gave up to 7% more in NiAl, and about twice as much in ReO₃.", "By Drude's formula, the resistivity is scaled from the plasma energy on the Fermi surface's mesh to the converged one. The mean free path isn't scaled, and its change with the mesh isn't given. With an eighth of the points on the mesh for the Fermi surface, the resistivity comes out 2% lower, and changes by up to 3% along single directions, and the wire's differs by 1%. The full mesh's density of states is within 3% of the converged one. The phonons' own mesh wasn't refined. The phonons were calculated directly at none of the wavevectors that would double the primitive cell, so an instability there could be missed.", "The remaining notes are on the crystal's structure and ground state.", "The ground state's bands, in r²SCAN, touch or overlap only slightly, and that functional can close a real gap."], "on_the_method": {"known_error": "In our tests it gave 0.35 to 1.6 times the measured resistivities of 37 compounds, and typically 0.85 times. Those runs had passed the checks that this one failed."}}, "run_times": {"this_property": ["r²SCAN single point, 2 runs (10 atoms): 8 s (45 k-points) and 26 s (6×6×6 k-mesh) on 4 vCPUs (Intel Xeon).", "r²SCAN single point (10 atoms, 8×8×8 k-mesh): 5 s on 16 vCPUs (AMD EPYC).", "r²SCAN relaxation (10 atoms, 96 k-points, 2 steps): 24 s on 4 vCPUs (Intel Xeon).", "r²SCAN DFPT electron–phonon coupling with its ground state, Boltzmann resistivity and Eliashberg equations (10 atoms, 243 k-points, 9-point q-mesh, 4,608-point fine k- and q-mesh): 4.2 h on 60 vCPUs (Intel Xeon).", "Together these used 253 vCPU-hours."]}}